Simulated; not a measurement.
{"formula": "PbHF3", "space_group": "P2_1/m", "property": "refractive index and optical absorption", "method": {"name": "r²SCAN with spin–orbit coupling, by independent particles, with the shift that would give HSE06's gap without the coupling, and without excitons, local fields or phonons", "program": "dft", "known_error": "In our tests it missed 15 measured gaps of compounds of Tl, Pb or Bi by 0.4 eV on average, mostly too low, and eight refractive indices were 4% too high."}, "notes": ["Each transition is smeared by 0.1 eV, which limits how well an onset is placed.", "In our tests on five halides of Tl or Pb, HSE06's gap with the coupling was 0.4 to 1.0 eV narrower than the measured one.", "The remaining notes are on the crystal's structure and ground state.", "Without spin–orbit coupling, the gap in r²SCAN of a halide of Tl or Pb is typically about 10% too narrow.", "With spin–orbit coupling a gap in r²SCAN is usually too narrow, so it needn't be nearer the real one than the gap without."], "values": {"refractive_index_at_long_wavelengths": 1.76, "electronic_permittivity": 3.09, "refractive_index_at_589_nm": 1.79, "refractive_index_at_589_nm_by_polarisation": {"at 26° from c": 1.76, "along b": 1.78, "at 13° from a": 1.82}, "birefringence_at_long_wavelengths": 0.06, "birefringence_at_589_nm": 0.063, "abbe_number": 37, "onset_of_direct_absorption_at_1_per_μm_eV": 5.76, "onset_above_band_gap_eV": 0.37, "onset_of_direct_absorption_at_10_per_μm_eV": 5.99, "direct_absorption_at_589_nm_per_μm": 0, "efficiency_of_an_ideal_solar_cell_0.5_μm_thick_by_direct_absorption_percent": 0.0}, "structure": {"cell": {"a": 4.946, "b": 4.041, "c": 6.444, "beta": 103.66}, "sites": [["Pb", "2e", 0.18, 0.25, 0.2977], ["H", "2e", 0.3576, 0.25, 0.8572], ["F", "2e", 0.1127, 0.25, 0.8784], ["F", "2e", 0.563, 0.25, 0.8425], ["F", "2e", 0.7581, 0.25, 0.449]], "relaxed_in": "r²SCAN", "starting_structure": "a calculated one from the Open Quantum Materials Database"}, "ground_state": {"method": "r²SCAN", "program": "dft", "energy_above_hull_meV_per_atom": 0, "magnetic_order": "none"}, "notes_on_the_results": {"notes": ["Every transition is moved up by 0.89 eV, which without the coupling would make the least direct gap 6.22 eV, as in HSE06. The coupling narrows r²SCAN's least direct gap by 0.46 eV, to 4.87 eV, which the shift makes 5.76 eV. It narrows r²SCAN's band gap by 0.46 eV, and the same change turns the 5.85 eV in HSE06 into 5.39 eV.", "Some polarisation reaches 1 per μm at 5.76 eV, and at 5.86 eV all of them do, a spread of 0.10 eV. The first polarisation lies at 24° from c and the last along b, 90° apart.", "Up to 13 eV, the mean ε₂, smoothed by 0.1 eV, has peaks of 4.6 at 6.4 eV, 4.7 at 8.1 eV, 3.5 at 10.2 eV and 2.0 at 11.4 eV.", "Without the coupling, by the same functional and shift, absorption would reach 1 per μm at 6.23 eV, which is 0.38 eV above its band gap of 5.85 eV; the spread between polarisations would be 0.29 eV; the index at 589 nm would be 1.76; the Abbe number would be 42.8; a film's efficiency would be 0.0%."]}, "run_times": {"this_property": ["r²SCAN single point, 2 runs (10 atoms): 7 s (72 k-points) and 16 s (288 k-points) on 4 vCPUs (Intel Xeon).", "HSE06 single point with band energies (10 atoms, 50 k-points, bands at 7 k-points): 6 s on 16 vCPUs (AMD EPYC).", "r²SCAN+SOC single point with band energies (10 atoms, 72 k-points, with a search for the band edges over many further k-points): 11 s on 16 vCPUs (Intel Xeon).", "r²SCAN+SOC single point with independent-particle optics (10 atoms, 192 k-points, 5,184-point k-mesh for the optics, 130 bands): 10 min on 16 vCPUs (Intel Xeon).", "r²SCAN single point with independent-particle optics (10 atoms, 192 k-points, 5,184-point k-mesh for the optics, 65 bands): 96 s on 16 vCPUs (Intel Xeon).", "r²SCAN single point with independent-particle optics (10 atoms, 120 k-points, 60-point k-mesh for the optics, 65 bands, k·p interpolation between the k-points): 42 s on 4 vCPUs (Intel Xeon).", "Together these used 3.3 vCPU-hours."]}}